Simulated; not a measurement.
{"formula": "Rb3TeF8", "space_group": "I-42m", "property": "band gap", "method": {"name": "HSE06, without phonons or spin–orbit coupling, but for the values that name the coupling", "program": "dft", "known_error": "We have no test on such magnets, and in our tests on 44 magnetic insulators of 3d metals HSE06 missed the measured gap by 0.7 eV on average."}, "notes": ["Whether the gap is direct is judged in the zone of the magnetic cell, which is twice as large as the crystal's primitive cell and folds its bands.", "That is with the moments along c, and is only an estimate, since a magnet's band edges may be other states in the two methods.", "The remaining notes are on the crystal's structure and ground state.", "r²SCAN can choose the wrong magnetic order, or give one to a crystal that really has none."], "caution": "The crystal's structure or ground state is in some doubt; see the notes after the results.", "values": {"band_gap_eV": 1.4, "gap_type": "indirect", "least_direct_gap_eV": 1.5, "band_gap_with_spin_orbit_eV": 1.4, "sizes_of_the_largest_moments_within_atomic_spheres_μB": {"Te": 0.18}}, "structure": {"cell": {"a": 6.798, "c": 9.249}, "sites": [["Rb", "2a", 0, 0, 0], ["Rb", "4d", 0, 0.5, 0.25], ["Te", "2b", 0, 0, 0.5], ["F", "8i", 0.1272, 0.1272, 0.3163], ["F", "8i", 0.2064, 0.2064, 0.5644]], "relaxed_in": "r²SCAN", "starting_structure": "a calculated one from the Alexandria database"}, "ground_state": {"method": "r²SCAN", "program": "dft", "energy_above_hull_meV_per_atom": 45, "band_gap_eV": 0.49, "band_gap_with_spin_orbit_eV": 0.49, "magnetic_order": "antiferromagnetic"}, "notes_on_the_results": {"notes": ["Spin–orbit coupling doesn't change the gap in r²SCAN on this structure, and so is taken not to change HSE06's.", "The remaining notes are on the crystal's structure and ground state.", "By the formula's charges, its Te has a partly filled s shell, so in the real crystal those ions may split into two valences, and have no moments. In our tests the lowest forms of BaBiO₃, SrBiO₃ and BiO₂ had two Bi sites and no moments."]}, "run_times": {"this_property": ["HSE06 single point with band energies (24 atoms, 3×3×3 k-mesh, bands at 6 k-points, spin-polarised): 69 s on 16 vCPUs (Intel Xeon)."]}}